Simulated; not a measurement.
{"material": "amorphous SiO₂/largely crystalline HfO₂ with an oxide layer of Cs", "family": "dipole layers between amorphous silica and largely crystalline hafnia", "design": {"dopant": "Cs", "codopant": null, "share": 50}, "added_cations_1e14_per_cm2": {"Cs": 7.26}, "method": "Learned potentials made this structure. NEP89 quenched the two films, and PET-MAD relaxed them, and then, with every mass set to 25 u, melted the middle of the stack at 5000 K, held it at 3200 K for 4.5 ps, cooled it to 1400 K in 9 ps and then to 100 K, and relaxed it. r²SCAN at 500 eV (PAW, Γ point, dipole correction) then relaxed it for up to 12 steps, towards 0.12 eV/Å. Atoms tagged 0 stayed where the potentials put them, and those tagged 2 moved as one body. The undoped stacks' and crystalline oxides' values were calculated beforehand in the DFT code, with the same PAW files. A threshold shift is the vacuum step of a blank, which is the same stack with a layer of HfO₂, less this stack's.", "check_against_measurements": "This method missed its check: for six elements, differences between mean shifts were 0.32 V off, where 0.25 was allowed and predicting no change gives 0.44. That supports a large change's direction, and not its size. The other quantities are unchecked. No measured shift was compared for Cs.", "limits": "There is no silicon channel, gate metal or fixed charge, and the layer was put at the interface by hand. The potentials have no explicit long-range electrostatics. PET-MAD's energies favour large dipoles more than r²SCAN's do, so it probably exaggerates differences between layers. The slab's free faces can set its gap. The melt's height is fixed by an assumed volume for each oxide, which the added thickness mostly repeats.", "note": "This is one small glass. Its step scatters from glass to glass by 0.6 to 1.2 V, depending on the layer, so only the mean of many is a prediction. A state's shares are as the DFT code divides it among the atoms, and another division would give other shares.", "zero_of_the_shifts": "The blank only adds HfO₂ to HfO₂, which should shift nothing, yet its vacuum step lies 0.26 ± 0.05 V from that of the stack with no layer, for an unknown cause. So the zero of these shifts is unsure by about that much, and those from the blank were mostly more negative than the measured ones.", "threshold_shift_of_all_cells_V": {"mean": -2.41, "standard_error": 0.131, "cells": 118, "mean_from_the_stack_with_no_layer": -2.133}, "r2SCAN": {"vacuum_step_hafnia_less_silica_eV": 1.303, "slab_gap_eV": 2.532, "highest_filled_state_shares": {"Si": 0.0, "O": 0.93, "Hf": 0.04, "Cs": 0.04}, "lowest_empty_state_shares": {"Si": 0.2, "O": 0.62, "Hf": 0.0, "Cs": 0.18}, "threshold_shift_V": -2.83, "largest_force_left_eV_per_angstrom": 0.493, "dopants": {"Cs": {"effective_coordination_number": 4.55, "oxygen_bond_angstrom": 3.011, "share_of_its_oxygens_on_Si": 0.35, "share_of_its_oxygens_on_Hf": 0.65}}, "Si_O_Si_bridges": 47, "oxygens_on_one_Si": 2, "O_O_bonds": 0}, "structure_from_the_learned_potentials": {"cell_angstrom": [10.5, 10.5, 31.0], "elements": "Si O O O O O O O O O Si O Si O O Si Si Si O O O O Si O O O O O Si O O Si O O O Si Si O O O O O O O O Si O Si O O Si Si Si O Si Si Si Si O O Si O O Si O O O Si O O Si O O O Hf Hf Hf O O Hf Hf O O O O Hf O O O Hf O O Hf O O O Hf O O Hf Hf Hf O Hf O O O O Hf O Hf O O O Hf Hf O O O O Hf O Hf O Hf O O O O Hf O O O O O O O Hf O O O O Hf Hf Cs Cs Cs O Cs O O Cs Cs Cs O Cs", "tags": "101111111000101100001001001001001111110001001000101111111000110011000111211211111111222211121212121221211221222221112122212122121222112111211222111111111111", "positions_angstrom": [[6.761, 4.266, 11.818], [1.604, 3.578, 8.852], [9.019, 1.696, 9.735], [1.606, 5.334, 10.783], [7.735, 5.49, 12.214], [8.149, 9.803, 10.196], [7.081, 10.472, 12.736], [5.906, 4.632, 10.472], [5.578, 9.448, 10.781], [5.848, 6.997, 9.215], [1.526, 3.075, 7.319], [8.261, 9.441, 5.588], [9.163, 2.442, 11.129], [1.726, 1.472, 7.254], [9.811, 6.956, 12.216], [0.563, 7.887, 11.857], [8.939, 3.014, 6.234], [4.393, 4.19, 7.261], [9.164, 0.213, 7.711], [5.529, 4.785, 6.203], [3.982, 1.038, 10.724], [5.599, 0.946, 6.417], [9.341, 0.075, 6.094], [1.955, 7.26, 12.449], [7.541, 5.536, 7.773], [2.897, 3.779, 6.656], [4.142, 4.044, 15.205], [0.413, 10.182, 5.832], [8.28, 0.438, 9.032], [0.696, 8.073, 10.256], [4.138, 5.215, 8.494], [7.196, 8.347, 6.22], [2.093, 2.833, 11.242], [7.395, 8.03, 11.959], [2.033, 0.684, 12.598], [0.597, 0.319, 11.911], [1.518, 9.333, 9.654], [5.761, 4.15, 13.061], [1.435, 9.415, 8.072], [3.192, 10.084, 6.184], [8.231, 4.339, 5.531], [9.953, 1.44, 12.196], [5.116, 2.912, 7.957], [6.744, 0.899, 8.747], [8.43, 6.7, 9.933], [7.1, 5.345, 6.213], [7.702, 2.66, 7.258], [7.386, 6.855, 8.716], [3.013, 9.182, 10.262], [7.171, 6.848, 5.533], [1.195, 3.834, 10.369], [4.958, 5.768, 9.766], [3.07, 1.732, 11.865], [7.729, 2.975, 11.654], [4.339, 10.103, 10.011], [8.345, 6.803, 11.537], [7.084, 9.596, 11.452], [1.708, 10.411, 6.815], [7.702, 8.119, 7.75], [9.097, 1.572, 5.443], [4.255, 3.935, 13.663], [3.215, 5.009, 12.94], [4.488, 10.1, 8.413], [6.295, 1.896, 7.555], [0.838, 0.165, 10.316], [0.256, 9.348, 12.54], [5.653, 8.899, 6.238], [4.717, 10.113, 6.804], [10.487, 3.394, 6.745], [3.88, 2.427, 13.06], [2.698, 5.962, 11.766], [3.993, 6.415, 10.905], [4.724, 5.958, 25.557], [7.184, 10.193, 16.892], [10.418, 2.497, 20.007], [6.162, 9.461, 24.031], [7.741, 9.837, 18.651], [9.488, 8.89, 18.436], [8.909, 2.483, 21.582], [7.74, 0.86, 21.438], [4.988, 9.486, 20.392], [8.853, 6.252, 20.992], [3.657, 2.308, 21.586], [6.702, 3.985, 19.744], [2.282, 5.96, 25.506], [0.912, 2.46, 24.025], [9.974, 9.46, 25.557], [5.048, 0.711, 23.739], [1.648, 5.965, 21.786], [2.503, 0.686, 21.481], [1.22, 8.086, 19.795], [10.297, 7.71, 23.743], [2.416, 7.827, 21.357], [5.049, 7.709, 23.744], [3.931, 7.814, 20.013], [10.298, 4.211, 23.741], [7.955, 4.384, 21.22], [2.282, 2.46, 25.499], [6.318, 9.475, 21.947], [8.828, 4.208, 25.134], [6.165, 2.46, 24.035], [5.115, 2.856, 20.216], [9.974, 5.959, 25.557], [7.539, 7.614, 21.412], [9.299, 4.049, 19.673], [5.048, 4.208, 23.743], [2.324, 0.707, 23.543], [4.192, 4.583, 20.61], [0.913, 5.961, 24.031], [2.282, 9.463, 25.504], [3.576, 4.207, 25.131], [7.533, 2.462, 25.513], [7.576, 4.205, 23.55], [1.718, 3.538, 19.698], [2.498, 4.106, 21.427], [2.45, 1.758, 18.392], [7.576, 0.715, 23.55], [9.03, 0.798, 19.612], [7.575, 7.709, 23.549], [4.723, 9.459, 25.555], [3.576, 0.708, 25.129], [6.356, 2.353, 21.888], [6.162, 5.958, 24.033], [4.228, 2.738, 18.41], [3.577, 7.708, 25.132], [7.533, 9.463, 25.504], [8.79, 9.374, 21.279], [2.326, 4.211, 23.545], [3.667, 0.389, 19.668], [8.827, 7.709, 25.133], [9.976, 2.458, 25.554], [10.297, 0.709, 23.739], [1.197, 0.66, 19.849], [1.082, 9.486, 21.913], [4.723, 2.457, 25.557], [3.631, 9.525, 21.886], [6.421, 0.588, 19.815], [10.416, 9.561, 20.106], [7.533, 5.961, 25.506], [1.09, 2.401, 21.891], [6.474, 5.975, 21.924], [2.325, 7.709, 23.549], [0.913, 9.46, 24.029], [8.828, 0.709, 25.134], [5.175, 1.272, 15.688], [8.049, 2.848, 17.417], [2.575, 8.696, 17.41], [2.628, 0.834, 16.739], [1.204, 2.672, 15.126], [6.666, 8.332, 19.566], [0.472, 2.324, 17.945], [8.673, 9.095, 14.846], [0.049, 5.996, 18.436], [4.79, 8.194, 13.482], [10.153, 3.695, 10.832], [4.946, 5.743, 18.129]]}, "structure_after_r2SCAN": {"cell_angstrom": [10.5, 10.5, 31.0], "elements": "Si O O O O O O O O O Si O Si O O Si Si Si O O O O Si O O O O O Si O O Si O O O Si Si O O O O O O O O Si O Si O O Si Si Si O Si Si Si Si O O Si O O Si O O O Si O O Si O O O Hf Hf Hf O O Hf Hf O O O O Hf O O O Hf O O Hf O O O Hf O O Hf Hf Hf O Hf O O O O Hf O Hf O O O Hf Hf O O O O Hf O Hf O Hf O O O O Hf O O O O O O O Hf O O O O Hf Hf Cs Cs Cs O Cs O O Cs Cs Cs O Cs", "tags": "101111111000101100001001001001001111110001001000101111111000110011000111211211111111222211121212121221211221222221112122212122121222112111211222111111111111", "positions_angstrom": [[6.779, 4.294, 11.839], [1.604, 3.578, 8.852], [8.997, 1.704, 9.74], [1.662, 5.296, 10.836], [7.702, 5.564, 12.216], [8.171, 9.767, 10.128], [7.175, 10.64, 12.612], [5.95, 4.606, 10.45], [5.64, 9.386, 10.768], [5.848, 6.997, 9.215], [1.526, 3.075, 7.319], [8.261, 9.441, 5.588], [9.18, 2.42, 11.151], [1.726, 1.472, 7.254], [9.891, 6.86, 12.176], [0.613, 7.853, 11.87], [8.939, 3.014, 6.234], [4.393, 4.19, 7.261], [9.164, 0.213, 7.711], [5.529, 4.785, 6.203], [4.006, 0.95, 10.709], [5.599, 0.946, 6.417], [9.341, 0.075, 6.094], [1.996, 7.24, 12.487], [7.541, 5.536, 7.773], [2.897, 3.779, 6.656], [4.11, 3.747, 15.216], [0.413, 10.182, 5.832], [8.28, 0.438, 9.032], [0.727, 8.041, 10.26], [4.138, 5.215, 8.494], [7.196, 8.347, 6.22], [2.174, 2.786, 11.178], [7.551, 8.118, 11.98], [2.045, 0.69, 12.612], [0.623, 0.275, 11.927], [1.547, 9.298, 9.661], [5.788, 4.204, 13.092], [1.435, 9.415, 8.072], [3.192, 10.084, 6.184], [8.231, 4.339, 5.531], [9.979, 1.403, 12.192], [5.116, 2.912, 7.957], [6.744, 0.899, 8.747], [8.43, 6.699, 9.926], [7.1, 5.345, 6.213], [7.702, 2.66, 7.258], [7.386, 6.855, 8.716], [3.05, 9.102, 10.222], [7.171, 6.848, 5.533], [1.242, 3.815, 10.392], [4.977, 5.75, 9.784], [3.111, 1.673, 11.834], [7.793, 3.036, 11.701], [4.382, 10.017, 10.027], [8.397, 6.837, 11.54], [7.141, 9.634, 11.441], [1.708, 10.411, 6.815], [7.702, 8.119, 7.75], [9.097, 1.572, 5.443], [4.296, 3.845, 13.671], [3.244, 4.962, 13.004], [4.488, 10.1, 8.413], [6.295, 1.896, 7.555], [0.883, 0.134, 10.327], [0.274, 9.309, 12.546], [5.653, 8.899, 6.238], [4.717, 10.113, 6.804], [10.487, 3.394, 6.745], [3.999, 2.385, 12.945], [2.749, 5.939, 11.834], [4.027, 6.357, 10.935], [3.555, 4.946, 25.236], [6.088, 9.321, 16.543], [9.183, 1.492, 19.716], [4.994, 8.449, 23.709], [6.567, 8.885, 18.324], [8.343, 7.992, 18.047], [7.73, 1.486, 21.288], [6.54, -0.123, 21.127], [3.814, 8.504, 20.095], [7.679, 5.263, 20.667], [2.478, 1.27, 21.228], [5.534, 2.916, 19.434], [1.114, 4.948, 25.185], [-0.256, 1.448, 23.704], [8.806, 8.448, 25.236], [3.879, -0.301, 23.418], [0.498, 4.957, 21.408], [1.304, -0.328, 21.172], [0.113, 7.142, 19.413], [9.128, 6.698, 23.421], [1.25, 6.822, 21.032], [3.88, 6.697, 23.422], [2.793, 6.81, 19.72], [9.13, 3.199, 23.42], [6.753, 3.391, 20.937], [1.114, 1.449, 25.177], [5.155, 8.483, 21.618], [7.66, 3.197, 24.813], [4.997, 1.448, 23.714], [3.917, 1.822, 19.869], [8.806, 4.948, 25.236], [6.374, 6.622, 21.108], [8.115, 3.07, 19.376], [3.88, 3.197, 23.422], [1.155, -0.304, 23.222], [3.001, 3.546, 20.255], [-0.255, 4.949, 23.71], [1.114, 8.452, 25.182], [2.408, 3.196, 24.81], [6.365, 1.451, 25.192], [6.408, 3.194, 23.229], [0.518, 2.502, 19.353], [1.314, 3.084, 21.093], [1.208, 0.739, 18.088], [6.407, -0.297, 23.229], [7.821, -0.167, 19.288], [6.406, 6.698, 23.228], [3.555, 8.447, 25.233], [2.408, -0.304, 24.807], [5.164, 1.348, 21.554], [4.994, 4.947, 23.712], [2.978, 1.722, 18.04], [2.409, 6.696, 24.811], [6.364, 8.451, 25.182], [7.608, 8.38, 20.91], [1.158, 3.2, 23.223], [2.444, -0.659, 19.294], [7.659, 6.697, 24.812], [8.808, 1.447, 25.233], [9.128, -0.303, 23.418], [-0.022, -0.323, 19.527], [-0.099, 8.468, 21.572], [3.555, 1.445, 25.236], [2.463, 8.534, 21.572], [5.209, -0.4, 19.471], [9.252, 8.56, 19.769], [6.365, 4.949, 25.184], [-0.09, 1.392, 21.559], [5.304, 4.964, 21.568], [1.157, 6.698, 23.227], [-0.256, 8.448, 23.708], [7.66, -0.302, 24.812], [3.957, 0.507, 15.545], [6.869, 2.231, 17.011], [1.698, 7.647, 17.096], [1.365, -0.103, 16.363], [0.88, 2.757, 15.155], [5.502, 7.36, 19.224], [-0.762, 1.323, 17.572], [9.034, 9.883, 15.629], [-1.078, 5.014, 18.209], [5.679, 7.78, 14.198], [10.206, 3.647, 10.852], [4.14, 4.931, 18.048]]}, "run_times": ["melt and quench of 2 cells with the learned potential PET-MAD, 64 runs (156 atoms): 2,062 to 5,764 s each on 4 vCPUs (AMD EPYC, Intel Xeon).", "r²SCAN relaxation, 125 runs (156 atoms): 145 to 1,074 s each on 16 vCPUs (AMD EPYC, Intel Xeon).", "HSE06 single point, 4 runs (156 atoms): 440 to 993 s each on 16 vCPUs (AMD EPYC, Intel Xeon)."]}